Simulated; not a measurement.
{"formula": "BaCa2Mg9", "space_group": "R-3m", "property": "surface energy and work function", "of": {"face": "(1 0 -1 1)", "termination": "half a plane of Ba, with Mg at 0.44 Å beneath it as cut"}, "method": {"name": "r²SCAN on a slab", "program": "dft", "known_error": "In our r²SCAN tests, work functions were 0.2 eV too low on average and up to 0.7 (37 faces of 16 crystals), and five elements' mean surface energies within 21% of measurement; compounds' are untested."}, "notes": ["The surface stress is rough: in our test on one face of a metal, it went from 0.8 to 1.9 N/m with the mesh and the thickness.", "The cut leaves half of one plane on each side, and a face that ends in a whole plane can have very different values.", "The cut breaks 14.0 Ba–Mg (3.63 to 4.05 Å), 12.4 Ca–Mg (3.62 to 3.69 Å), 10.9 Mg–Mg (3.11 to 3.63 Å), 3.1 Ca–Ca (3.87 Å) and 1.6 Ba–Ca (4.37 Å) bonds per nm², for the two new faces together.", "The slab is bare and stoichiometric. A learned potential (PET-OMat) chose its cut and starting positions, from which r²SCAN relaxed it. A reconstruction may have been missed, and no other thickness was tried."], "values": {"surface_energy_J_per_m2": 0.72, "work_function_eV": 2.79, "tensile_surface_stress_averaged_over_directions_N_per_m": 0.3, "outer_atoms_move_out_from_slab_middle_A": {"Ba": -0.12}}, "structure": {"cell": {"a": 6.287, "c": 30.186}, "sites": [["Ba", "3a", 0, 0, 0], ["Ca", "6c", 0, 0, 0.1446], ["Mg", "3b", 0, 0, 0.5], ["Mg", "6c", 0, 0, 0.3338], ["Mg", "18h", 0.165, 0.835, 0.2488]], "relaxed_in": "r²SCAN", "starting_structure": "a calculated one from the Alexandria database", "slab": {"atoms": 48, "thickness_A": 10.7, "surface_cell": {"a": 10.7, "b": 12.57, "gamma": 72.9}}}, "ground_state": {"method": "r²SCAN", "program": "dft", "energy_above_hull_meV_per_atom": 6, "magnetic_order": "none"}, "notes_on_the_results": {"notes": ["Another cut of this face gives 0.7 J/m², as the mean of its two sides.", "Another cut of this face gives 0.71 J/m², as the mean of its two sides."]}, "run_times": {"this_property": ["The learned potential PET-OMat, first guess at the structure, which DFT may not use (12 atoms): 12 s on 4 vCPUs (AMD EPYC).", "The learned potential PET-OMat, screening and relaxations of candidate slabs, 4 runs (at most 112 atoms): from 37 s (1 face) to 4.0 min (12 faces) on 16 vCPUs, summing to 6.0 min.", "r²SCAN relaxation in a fixed cell, 6 runs (cell with vacuum, 4 steps): from 21 s (24 atoms, 36 k-points) to 2.0 min (48 atoms, 12 k-points) on 16 vCPUs, summing to 7.0 min.", "r²SCAN single point, 10 runs: from 10 s (12 atoms, 567 k-points) to 3.7 min (48 atoms, 30 k-points, cell with vacuum) on 16 vCPUs, summing to 11 min.", "Together these used 6.4 vCPU-hours.", "These runs were for 6 cuts of its faces together."]}}